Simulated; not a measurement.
{"formula": "MgTaN2", "space_group": "I4_1/amd", "property": "phonon-limited electrical resistivity", "method": {"name": "An attempt at harmonic phonons and their coupling to the electrons by linear response in PBEsol, with spin–orbit coupling, and then at the Boltzmann equation, whose result our own script scales to the converged plasma energy", "program": "dft"}, "notes": ["The second relaxation has no spin–orbit coupling.", "It's in PBEsol since we don't run r²SCAN's linear response with spin–orbit coupling."], "caution": "Some of these results are doubtful; see the notes after them.", "structure": {"origin_choice": 2, "cell": {"a": 4.287, "c": 8.845}, "sites": [["Mg", "4a", 0, 0.75, 0.125], ["Ta", "4b", 0, 0.25, 0.375], ["N", "8e", 0, 0.25, 0.1236]], "relaxed_in": "r²SCAN", "starting_structure": "a calculated one from the Materials Project"}, "values": {"resistivity_300K_microohm_cm": null}, "ground_state": {"method": "r²SCAN", "program": "dft", "energy_above_hull_meV_per_atom": 72, "magnetic_order": "none"}, "notes_on_the_results": {"notes": ["No value is given. Its phonons are real at the calculated wavevectors but come out imaginary between them, as they do in a crystal that is nearly unstable, or on a mesh that is too coarse. There were 2 runs, in which the phonons' mesh, the k-points and the Fermi surface's mesh stood for supercells of the following widths. At 12, 36 and 97 Å, some phonons came out imaginary between the calculated wavevectors, and λ was 0.79. At 15, 30 and 120 Å, some phonons came out imaginary between the calculated wavevectors, and λ was 0.84. No larger mesh was tried, by our limits on a calculation's memory and time.", "The run's numbers follow all the same. They may be far off.", "The DFT code relaxed the crystal again in PBEsol, where its volume is 0.8% smaller. Linear response gave its harmonic phonons and their coupling to the electrons, with spin–orbit coupling, on a mesh that stands for a supercell 15 Å wide. The electrons' smearing of 0.4 eV, with which the phonons were calculated, can hide a weak charge-density wave. For the sums over the Fermi surface, the phonons and their coupling were interpolated onto a much denser mesh.", "By the Boltzmann equation, phonons give a perfect crystal 30.4 μΩ cm at 300 K, as the inverse of its mean conductivity. It is 23.1 in the plane of a and b, and 82.2 along c.", "Carriers, in PBEsol: a plasma energy of 5.46 eV, 0.21 states per eV per atom at the Fermi level, and a root mean square speed of 0.74 × 10⁶ m/s. The plasma energy is a root mean square over directions. It is 6.36 in the plane of a and b, and 2.91 along c.", "Scattering: λ = 0.84, and λ_tr = 1.14 with each collision counted by how much it turns the current. Half of λ_tr comes from phonons under 13.7 meV. The lifetime, by Drude's formula, is 5.40 fs.", "In μΩ cm, the resistivity is 1207 λ_tr over the square of the plasma energy in eV, times 0.90 for how fully 300 K excites the phonons, and times 0.73 for the rest: the current favours the states that scatter least, and the bands change within kT of the Fermi level. With only the temperature and the phonons' excitation changed, as in Ziman's formula, it rises by 0.390% per K at 300 K, and falls to 4.83 μΩ cm at 77 K, where that formula errs high. Half of the resistivity at 77 K comes from phonons under 13.0 meV.", "The mean free path, weighted by the current, is 6.72 nm. A square wire 8 nm wide along a, the best of three directions at right angles, would have 33.4 μΩ cm, if its walls scatter every electron diffusely. Wires in other directions may differ: in our two tests on cubic metals, they gave up to 7% more in NiAl, and about twice as much in ReO₃.", "By Drude's formula, the resistivity is scaled from the plasma energy on the Fermi surface's mesh to the converged one. The mean free path isn't scaled, and its change with the mesh isn't given. With an eighth of the points on the mesh for the Fermi surface, the resistivity comes out 2% lower, and changes by up to 2% along single directions, and the wire's differs by 2%. The full mesh's density of states is within 3% of the converged one. These numbers are from the run at 15, 30 and 120 Å. At q = (0.5, 0, 0.5) in the reciprocal axes of the cell that is given, where a distortion would double the primitive cell, the phonons are merely interpolated, so an instability there could be missed. The usual correction of the interpolated phonons, from a finer mesh of k-points, couldn't be had, so they are interpolated plainly, which can put λ a fifth or more off.", "The remaining notes are on the crystal's structure and ground state.", "Learned potentials relaxed some other structures of this formula and put them higher, and DFT didn't calculate them, so one may still be lower."], "on_the_method": {"known_error": "In our tests on 16 heavy metals it gave 0.6 to 1.3 times the measured resistivities, and typically 0.85 times. Those runs had passed the checks that this one failed."}}, "run_times": {"this_property": ["PBEsol single point, 2 runs (8 atoms): 4 s (128 k-points) and 4 s (1,024 k-points) on 4 vCPUs.", "PBEsol relaxation (8 atoms, 432 k-points, 5 steps): 14 s on 4 vCPUs (Intel Xeon Platinum 8488C).", "PBEsol+SOC DFPT electron–phonon coupling with its ground state, Boltzmann resistivity and Eliashberg equations, 2 runs (8 atoms): 95 min (256 k-points, 32-point q-mesh, 16,384-point fine k- and q-mesh) and 4.8 h (432 k-points, 16-point q-mesh, 8,192-point fine k- and q-mesh) on 60 vCPUs (Intel Xeon).", "Together these used 381 vCPU-hours."]}}